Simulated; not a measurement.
{"formula": "ScIrPtZn", "space_group": "F-43m", "property": "relaxed structure and formation energy", "method": {"name": "r²SCAN", "program": "our DFT code", "known_error": "On alloys and other crystals with few anions or none in our tests, it missed measured formation enthalpies by 0.05 eV per atom and volumes by 1.5% on average. Its competing phases and elements may have used any of our builds. Put on one zero, their energies agreed within 0.13 meV per atom in nine of ten, but about one magnetic run in fifty ended in another state."}, "notes": ["A learned potential took the relaxation's first steps, and DFT finished it. No distortion of lower symmetry was looked for, except any that an order of spins or orbitals brings, so the crystal may be unstable against one.", "The values with spin–orbit coupling rest on a further run, with no atom moved. All the others leave it out. In our tests on six compounds, our DFT code and VASP differed by 0.01 eV per atom on average in the coupling's effect on the formation energy.", "The hull is built from a list of measured and predicted phases of these elements, in the same method. Most of those were relaxed by a learned potential and then loosely by DFT, which in a few left the potential's cell as it was.", "In our tests the cohesive energies of 22 transition metals missed by 0.4 eV per atom on average, and a compound carries its elements' errors in proportion.", "The states at the Fermi level are averaged over about 0.1 eV.", "The formation energy is relative to hcp Sc (ferromagnetic in r²SCAN, unlike the real metal; the moments lower that metal by about 40 meV per Sc atom), fcc Ir, fcc Pt and hcp Zn."], "structure": {"cell": {"a": 6.254}, "sites": [["Sc", "4a", 0, 0, 0], ["Ir", "4c", 0.25, 0.25, 0.25], ["Pt", "4d", 0.75, 0.75, 0.75], ["Zn", "4b", 0.5, 0.5, 0.5]], "relaxed_in": "r²SCAN", "before_relaxation": {"source": "a calculated one from the Alexandria database", "space_group": "F-43m", "cell": {"a": 6.308}, "sites": [["Sc", "4a", 0, 0, 0], ["Ir", "4c", 0.25, 0.25, 0.25], ["Pt", "4d", 0.75, 0.75, 0.75], ["Zn", "4b", 0.5, 0.5, 0.5]]}}, "values": {"formation_energy_eV_per_atom": -0.845, "energy_above_hull_meV_per_atom": 53, "cohesive_energy_eV_per_atom": 5.42, "band_gap_eV": 0.0, "states_at_fermi_level_per_eV_per_atom": 0.25, "unenhanced_sommerfeld_coefficient_mJ_per_K2_per_mol_of_atoms": 0.58, "density_g_per_cm3": 13.51, "volume_Å3_per_atom": 15.29, "magnetic_order": "none", "formation_energy_with_spin_orbit_eV_per_atom": -0.819, "band_gap_with_spin_orbit_eV": 0.0, "states_at_fermi_level_with_spin_orbit_per_eV_per_atom": 0.23, "dimensions_of_bonding": 3, "is_polar": false, "nearest_neighbours_Å": {"Ir–Zn": 2.71, "Sc–Ir": 2.71, "Sc–Pt": 2.71}, "neighbours": {"Sc": "4 Ir at 2.71 Å, 4 Pt at 2.71 Å and 6 Zn at 3.13 Å", "Ir": "4 Sc at 2.71 Å, 4 Zn at 2.71 Å and 6 Pt at 3.13 Å", "Pt": "4 Sc at 2.71 Å, 4 Zn at 2.71 Å and 6 Ir at 3.13 Å", "Zn": "4 Ir at 2.71 Å, 4 Pt at 2.71 Å and 6 Sc at 3.13 Å"}, "lowest_mixture_of_other_formulas": [{"formula": "ScPt4Zn3", "space_group": "I4/mmm", "share_of_atoms": 0.5, "formation_energy_eV_per_atom": -0.854, "structure_is_by_analogy": true}, {"formula": "ScIr", "space_group": "Pm-3m", "share_of_atoms": 0.306, "formation_energy_eV_per_atom": -1.122, "structure_is_from": "the Materials Project"}, {"formula": "ScIr2", "space_group": "P6_3/mmc", "share_of_atoms": 0.104, "formation_energy_eV_per_atom": -0.848, "structure_is_from": "OQMD"}, {"formula": "Ir4Zn9", "space_group": "I4/mmm", "share_of_atoms": 0.09, "formation_energy_eV_per_atom": -0.305, "structure_is_from": "our own calculations"}], "energy_above_that_mixture_meV_per_atom": 41}, "notes_on_the_results": {"notes": ["The crystal lies 53 meV per atom above another structure of this formula, one from Alexandria in space group Pmmm. That structure has a formation energy of −0.898 eV per atom and 15.2 Å³ per atom, and is listed with 4 atoms in its primitive cell. On its own mesh of k-points, that structure's gap is zero in r²SCAN.", "The ScIr₂ in the mixture lies 37 meV per atom below a measured form, which is in space group Fd-3m (COD 2310175).", "No lower state came from starting with parallel spins.", "Its electrons could fill whole bands, but these overlap the next by at least 1.22 eV."]}, "run_times": {"relaxation_and_ground_state": ["The learned potential PET-MAD, first guess at the structure, which DFT may not use (4 atoms): 12 s on 4 vCPUs (AMD EPYC).", "Our DFT code, r²SCAN single point, 4 runs (4 atoms): from 5 s (8×8×8 k-mesh, light settings) to 10 s (8×8×8 k-mesh, spin-polarised, light settings) on 4 vCPUs (Intel Xeon), summing to 32 s.", "Our DFT code, r²SCAN relaxation, 2 runs (4 atoms, 4 steps): 9 s (9×9×9 k-mesh) and 20 s (15×15×15 k-mesh) on 4 vCPUs (Intel Xeon).", "Our DFT code, r²SCAN single point with band energies (4 atoms, 9×9×9 k-mesh, bands at 132 k-points): 15 s on 4 vCPUs (Intel Xeon).", "Our DFT code, r²SCAN single point with density of states (4 atoms, 13×13×13 k-mesh): 15 s on 4 vCPUs (Intel Xeon).", "Our DFT code, r²SCAN+SOC single point with density of states (4 atoms, 13×13×13 k-mesh): 9 s on 16 vCPUs (AMD EPYC).", "Together these used 9.3 vCPU-minutes."]}}